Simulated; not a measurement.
{"material": "Sc₃Si₅ on CdSe(0001)", "family": "semiconductors under one contact", "design": {"semiconductor": "CdSe", "face": "(0001)", "contact": "Sc3Si5"}, "name": "Sc₃Si₅ on CdSe(0001)", "semiconductor": "CdSe", "semiconductor_face": "(0001)", "contact": "Sc3Si5", "contact_structure": "AlB₂ type with ordered vacancies", "contact_space_group": "P-62m", "spin": "none, so any magnetic order is left out", "terminating_element": null, "segregated_element": null, "method": "Periodic cells of alternating semiconductor and contact, each with two interfaces and its own orientation of the contact, which takes the strain. The learned potential PET-MAD chose each cell's endings and arrangement. Our DFT code then relaxed all but the semiconductor's middle in r²SCAN (PAW, 480 eV). A barrier joins r²SCAN's Fermi level to the bulk's HSE06 band edges through the electrostatic potential in that middle, with spin–orbit coupling in the valence edge. It is the named face's, and the interface energy is the mean of that face's and the opposite one's. The interface energy is against the bulk semiconductor and the strained contact, whose strain energy is the learned potential's, at the chemical potentials given, which are in the middle of any range that is left free, and against the pure element for any added atoms. That with no reservoir has each cell at the potentials that favour it least, of those that the two crystals allow. A relaxation has settled once its forces are under 0.12 eV/Å and the next step promises under 0.03 eV, or once they are under 0.35 eV/Å and two steps have gained under 0.03 eV.", "check_against_measurements": {"summary": "The calculated electron barriers were compared with 84 published values, for cleanly laid metals and a few silicides on 16 semiconductors, and their difference between two semiconductors under one contact was 0.42 eV off (root mean square), or 0.38 eV without two partly finished cases. Diamond, SiC, GaN and ZnO were then set aside, as their barriers had been 0.6 to 1.2 eV off in separate checks of changing the contact, and on the other eleven it was 0.30 eV off, against 0.58 eV for predicting none, with barriers that were 0.16 eV too low on average, and nearly 0.4 eV on ZnS, ZnTe and CdTe. The difference between two contacts on one III–V crystal was worse than predicting none, and so was that between two nitrides or other such compounds on Si or Ge. On Ge, counting a later comparison, six of the seven contacts that were calculated under 0.35 eV measure 0.49 to 0.60. The ordered alloys, InAs, GaSb, AlSb, AlP, BP, BAs, BeTe, CdSe, the polar faces of CdS, compound contacts on any of these but Si and Ge, hole barriers, interface energies and the effect of changing the face are unchecked.", "properties": {"electron barrier": {"bar": "missed, with an error in a change of 0.42 eV, against a bar of 0.40 and 1.50 for predicting no change, once two partly finished cases are counted", "least_change_taken_as_resolved": "0.45 eV"}}, "failed": {"a barrier's change between two contacts on one III–V crystal": "an error in a change of 0.22 eV, against a bar of 0.40 and 0.17 for predicting no change", "a barrier's change between two nitrides or other such compounds on Si or Ge": "an error in a change of 0.36 eV, against a bar of 0.40 and 0.26 for predicting no change"}}, "notes": ["on this polar face the barrier is rough, as the potential's slope in the semiconductor's middle is followed in a straight line to the face", "every interface is clean and at 0 K; the search lets the outer 3 to 4 Å of each crystal mix, which for a reactive metal can take up most or all of the contact, as that may be only 11 Å thick", "the search is short and can miss the lowest arrangement, and the barriers have no image lowering or band bending", "the k-mesh is shifted to leave out the zone's centre, so states at a band's very edge aren't sampled; a negative barrier means that the Fermi level lies in the band, and its size is rough", "VASP supplied the band edges' small steps from the k-mesh to the true extrema, and the spin–orbit shift", "the search could add or remove outer atoms, so the element that meets the contact needn't be the one that usually ends this face"], "caution": "Some of these results are doubtful; see the notes after them.", "electron_barrier_eV": -0.42, "hole_barrier_eV": 1.83, "hse06_band_gap_eV": 1.41, "interface_energy_J_per_m2": -0.69, "interface_energy_with_no_reservoir_J_per_m2": 0.47, "values_are": "means over the cells", "cells_without_a_result": 0, "barrier_standard_error_eV": 0.19, "barrier_standard_error_is": "from these cells' scatter", "chemical_potentials_against_the_elements_eV": {"Cd": -0.76, "Se": -0.76, "Sc": -0.86, "Si": -0.51}, "cells": [{"contact_face": "(11-20)", "contact_strains_percent": [-0.4, -3.1], "area_angstrom2": 81.8, "formula": "Cd35Sc32Se42Si40", "electron_barrier_eV": -0.6, "hole_barrier_eV": 2.02, "interface_energy_J_per_m2": -0.75, "rough_electron_barrier_at_the_opposite_face_eV": -0.12, "depth_of_the_deepest_atom_whose_bonding_differs_from_the_bulks_angstrom": 4.4, "k_mesh": [4, 4, 1], "largest_force_eV_per_angstrom": 0.05, "relaxation_settled": true, "thickest_mixed_layer_angstrom": 2.3, "contact_atoms": 72, "contact_atoms_over_3.6_angstrom_from_the_semiconductors": 47, "structure_from_the_learned_potential": {"lattice_angstrom": [[0.0, 7.528, 0.0], [-10.865, -3.764, 0.0], [-3.766, -0.463, 41.91]], "species": ["Sc", "Sc", "Sc", "Sc", "Si", "Si", "Si", "Si", "Si", "Si", "Si", "Si", "Si", "Si", "Sc", "Sc", "Sc", "Sc", "Sc", "Sc", "Se", "Se", "Se", "Se", "Se", "Se", "Sc", "Cd", "Cd", "Cd", "Cd", "Cd", "Se", "Se", "Se", "Se", "Se", "Cd", "Cd", "Cd", "Cd", "Cd", "Se", "Se", "Se", "Se", "Se", "Cd", "Cd", "Cd", "Cd", "Cd", "Se", "Se", "Se", "Se", "Se", "Cd", "Cd", "Cd", "Cd", "Cd", "Se", "Se", "Se", "Se", "Se", "Cd", "Cd", "Cd", "Cd", "Cd", "Se", "Se", "Se", "Se", "Se", "Cd", "Cd", "Cd", "Cd", "Cd", "Se", "Se", "Se", "Se", "Se", "Cd", "Cd", "Cd", "Cd", "Cd", "Sc", "Se", "Se", "Se", "Se", "Se", "Se", "Sc", "Sc", "Sc", "Sc", "Sc", "Sc", "Si", "Si", "Si", "Si", "Si", "Si", "Si", "Si", "Si", "Si", "Sc", "Sc", "Sc", "Sc", "Sc", "Sc", "Si", "Si", "Si", "Si", "Si", "Si", "Si", "Si", "Si", "Si", "Sc", "Sc", "Sc", "Sc", "Sc", "Sc", "Si", "Si", "Si", "Si", "Si", "Si", "Si", "Si", "Si", "Si", "Sc", "Sc"], "cartesian_positions_angstrom": [[-4.231, 5.67, -18.544], [-4.231, 1.891, -18.542], [-8.049, -1.866, -18.533], [-8.049, 1.9, -18.532], [-6.142, 0.018, -18.023], [-6.134, 3.782, -18.012], [-2.23, 0.018, -17.432], [-10.042, 3.78, -17.424], [-2.223, 3.783, -17.414], [-10.058, 0.018, -17.385], [-7.909, 0.015, -16.398], [-4.364, 3.783, -16.401], [-7.9, 3.78, -16.389], [-4.368, 0.017, -16.391], [-2.511, 1.871, -15.437], [-2.508, 5.7, -15.433], [-9.74, -1.901, -15.397], [-9.74, 1.938, -15.392], [-6.138, 1.894, -15.394], [-6.134, -1.857, -15.393], [-0.8, 3.783, -14.464], [-0.658, 0.021, -14.435], [-8.051, 1.768, -13.323], [-8.044, -1.729, -13.328], [-4.104, 5.55, -13.269], [-4.137, 2.047, -13.289], [-2.426, 3.775, -12.234], [-7.357, 3.786, -11.86], [-9.706, 0.003, -11.874], [-3.147, 0.046, -11.806], [-0.6, 1.468, -11.574], [-0.57, 6.034, -11.494], [-2.25, 3.803, -9.462], [-6.502, 3.764, -9.417], [-4.323, -0.012, -9.36], [-8.677, -0.004, -9.334], [-10.761, 3.781, -9.165], [-10.879, -1.134, -8.38], [-6.51, -1.266, -8.424], [-8.584, 2.457, -8.374], [-2.19, 6.306, -8.372], [-4.319, 2.456, -8.419], [-10.865, -1.255, -5.757], [-6.519, -1.255, -5.757], [-8.692, 2.509, -5.757], [-2.173, 6.273, -5.757], [-4.346, 2.509, -5.757], [-8.692, 0.0, -4.877], [-4.346, 0.0, -4.877], [-6.519, 3.764, -4.877], [0.0, 0.0, -4.877], [-2.173, 3.764, -4.877], [-8.692, 0.0, -2.212], [-4.346, 0.0, -2.212], [-6.519, 3.764, -2.212], [0.0, 0.0, -2.212], [-2.173, 3.764, -2.212], [-10.865, -1.255, -1.332], [-6.519, -1.255, -1.332], [-8.692, 2.509, -1.332], [-2.173, 6.273, -1.332], [-4.346, 2.509, -1.332], [-10.865, -1.255, 1.332], [-6.519, -1.255, 1.332], [-8.692, 2.509, 1.332], [-2.173, 6.273, 1.332], [-4.346, 2.509, 1.332], [-8.692, 0.0, 2.212], [-4.346, 0.0, 2.212], [-6.519, 3.764, 2.212], [0.0, 0.0, 2.212], [-2.173, 3.764, 2.212], [-8.692, 0.0, 4.877], [-4.346, 0.0, 4.877], [-6.519, 3.764, 4.877], [0.0, 0.0, 4.877], [-2.173, 3.764, 4.877], [-10.865, -1.255, 5.757], [-6.519, -1.255, 5.757], [-8.692, 2.509, 5.757], [-2.173, 6.273, 5.757], [-4.346, 2.509, 5.757], [-10.674, -1.43, 8.473], [-6.53, -1.234, 8.402], [-8.927, 2.374, 8.457], [-2.117, 6.287, 8.43], [-4.315, 2.57, 8.469], [-6.79, 3.754, 8.993], [-1.866, 3.773, 9.13], [-4.324, -0.126, 9.304], [-8.623, -0.049, 9.54], [-0.084, -0.051, 9.682], [-4.384, 3.224, 11.119], [-4.364, 5.599, 11.686], [-7.047, 3.33, 11.651], [-1.601, 3.345, 11.81], [-4.373, 0.894, 11.848], [-8.224, -0.391, 12.217], [-0.636, 7.139, 12.387], [-9.89, 1.411, 13.562], [-9.863, -2.266, 13.564], [-6.312, 5.215, 13.53], [-2.574, 5.177, 13.611], [-6.383, 1.399, 13.583], [-2.506, 1.454, 13.655], [-4.462, 3.295, 14.398], [-4.466, -0.466, 14.54], [-8.198, 3.33, 14.534], [-0.518, 3.326, 14.876], [-8.696, -0.433, 15.199], [-10.327, 3.326, 15.539], [-2.478, -0.451, 15.719], [-6.399, -0.457, 15.805], [-2.63, 3.319, 15.802], [-6.28, 3.316, 15.813], [-4.469, 1.404, 16.702], [-4.469, 5.215, 16.716], [-8.011, 1.518, 16.928], [-8.024, -2.413, 16.917], [-0.962, 5.19, 16.952], [-0.964, 1.445, 16.954], [-9.889, -0.446, 17.405], [-9.922, 3.314, 17.819], [-3.082, 3.311, 18.165], [-3.077, -0.449, 18.14], [-5.865, -0.449, 18.178], [-5.794, 3.312, 18.194], [-8.094, -0.449, 19.001], [-8.008, 3.319, 19.07], [-0.847, 3.316, 19.022], [-0.939, 7.08, 19.091], [-9.906, 1.428, 19.953], [-9.908, -2.322, 19.954], [-2.558, 5.177, 20.135], [-2.556, 1.455, 20.137], [-6.393, 5.209, 20.133], [-6.396, 1.425, 20.134], [-4.481, 3.316, 20.624], [-4.466, -0.446, 20.556], [-8.56, 3.316, 21.43], [-8.52, -0.448, 21.387], [-0.412, 3.317, 21.418], [-0.402, 7.08, 21.426], [-2.666, 3.317, 22.191], [-2.67, -0.447, 22.159], [-6.295, 3.316, 22.171], [-6.271, -0.447, 22.159], [-4.474, 5.198, 23.133], [-4.474, 1.439, 23.134]]}, "structure_relaxed_in_r2scan": {"lattice_angstrom": [[0.0, 7.528, 0.0], [-10.865, -3.764, 0.0], [-3.722, -0.461, 41.934]], "species": ["Sc", "Sc", "Sc", "Sc", "Si", "Si", "Si", "Si", "Si", "Si", "Si", "Si", "Si", "Si", "Sc", "Sc", "Sc", "Sc", "Sc", "Sc", "Se", "Se", "Se", "Se", "Se", "Se", "Sc", "Cd", "Cd", "Cd", "Cd", "Cd", "Se", "Se", "Se", "Se", "Se", "Cd", "Cd", "Cd", "Cd", "Cd", "Se", "Se", "Se", "Se", "Se", "Cd", "Cd", "Cd", "Cd", "Cd", "Se", "Se", "Se", "Se", "Se", "Cd", "Cd", "Cd", "Cd", "Cd", "Se", "Se", "Se", "Se", "Se", "Cd", "Cd", "Cd", "Cd", "Cd", "Se", "Se", "Se", "Se", "Se", "Cd", "Cd", "Cd", "Cd", "Cd", "Se", "Se", "Se", "Se", "Se", "Cd", "Cd", "Cd", "Cd", "Cd", "Sc", "Se", "Se", "Se", "Se", "Se", "Se", "Sc", "Sc", "Sc", "Sc", "Sc", "Sc", "Si", "Si", "Si", "Si", "Si", "Si", "Si", "Si", "Si", "Si", "Sc", "Sc", "Sc", "Sc", "Sc", "Sc", "Si", "Si", "Si", "Si", "Si", "Si", "Si", "Si", "Si", "Si", "Sc", "Sc", "Sc", "Sc", "Sc", "Sc", "Si", "Si", "Si", "Si", "Si", "Si", "Si", "Si", "Si", "Si", "Sc", "Sc"], "cartesian_positions_angstrom": [[-4.229, 5.669, -18.543], [-4.225, 1.9, -18.543], [-8.082, -1.87, -18.54], [-8.084, 1.896, -18.537], [-6.154, 0.018, -18.016], [-6.154, 3.78, -18.047], [-2.25, 0.018, -17.423], [-10.036, 3.781, -17.423], [-2.279, 3.78, -17.424], [-10.057, 0.017, -17.39], [-7.912, 0.011, -16.403], [-4.417, 3.786, -16.403], [-7.893, 3.777, -16.398], [-4.398, 0.024, -16.391], [-2.576, 1.88, -15.372], [-2.582, 5.681, -15.376], [-9.708, -1.898, -15.328], [-9.716, 1.937, -15.334], [-6.161, 1.887, -15.392], [-6.157, -1.852, -15.396], [-0.795, 3.787, -14.502], [-0.69, 0.022, -14.483], [-7.993, 1.737, -13.294], [-7.981, -1.715, -13.29], [-4.179, 5.469, -13.224], [-4.16, 2.069, -13.212], [-2.354, 3.786, -12.194], [-7.1, 3.77, -11.965], [-9.82, 0.0, -11.876], [-3.136, -0.009, -11.865], [-0.655, 1.461, -11.559], [-0.622, 6.056, -11.478], [-2.241, 3.804, -9.421], [-6.475, 3.771, -9.416], [-4.337, -0.01, -9.353], [-8.659, 0.002, -9.326], [-10.742, 3.784, -9.152], [-10.858, -1.122, -8.408], [-6.506, -1.256, -8.452], [-8.559, 2.461, -8.406], [-2.184, 6.337, -8.402], [-4.33, 2.456, -8.445], [-10.865, -1.255, -5.757], [-6.519, -1.255, -5.757], [-8.692, 2.509, -5.757], [-2.173, 6.273, -5.757], [-4.346, 2.509, -5.757], [-8.692, 0.0, -4.877], [-4.346, 0.0, -4.877], [-6.519, 3.764, -4.877], [0.0, 0.0, -4.877], [-2.173, 3.764, -4.877], [-8.692, 0.0, -2.212], [-4.346, 0.0, -2.212], [-6.519, 3.764, -2.212], [0.0, 0.0, -2.212], [-2.173, 3.764, -2.212], [-10.865, -1.255, -1.332], [-6.519, -1.255, -1.332], [-8.692, 2.509, -1.332], [-2.173, 6.273, -1.332], [-4.346, 2.509, -1.332], [-10.865, -1.255, 1.332], [-6.519, -1.255, 1.332], [-8.692, 2.509, 1.332], [-2.173, 6.273, 1.332], [-4.346, 2.509, 1.332], [-8.692, 0.0, 2.212], [-4.346, 0.0, 2.212], [-6.519, 3.764, 2.212], [0.0, 0.0, 2.212], [-2.173, 3.764, 2.212], [-8.692, 0.0, 4.877], [-4.346, 0.0, 4.877], [-6.519, 3.764, 4.877], [0.0, 0.0, 4.877], [-2.173, 3.764, 4.877], [-10.865, -1.255, 5.757], [-6.519, -1.255, 5.757], [-8.692, 2.509, 5.757], [-2.173, 6.273, 5.757], [-4.346, 2.509, 5.757], [-10.659, -1.427, 8.454], [-6.581, -1.228, 8.395], [-8.949, 2.343, 8.448], [-2.149, 6.289, 8.395], [-4.368, 2.557, 8.424], [-6.82, 3.754, 9.031], [-1.914, 3.75, 9.063], [-4.361, -0.14, 9.317], [-8.633, -0.053, 9.646], [-0.112, -0.055, 9.66], [-4.377, 3.222, 11.07], [-4.388, 5.604, 11.678], [-7.068, 3.337, 11.643], [-1.685, 3.338, 11.678], [-4.392, 0.891, 11.821], [-8.214, -0.388, 12.349], [-0.614, 7.139, 12.355], [-9.866, 1.458, 13.601], [-9.851, -2.301, 13.604], [-6.265, 5.202, 13.556], [-2.562, 5.191, 13.579], [-6.323, 1.43, 13.594], [-2.513, 1.444, 13.627], [-4.423, 3.312, 14.444], [-4.442, -0.453, 14.563], [-8.148, 3.334, 14.549], [-0.676, 3.336, 14.613], [-9.284, -0.432, 15.496], [-10.318, 3.335, 15.528], [-2.422, -0.452, 15.753], [-6.472, -0.446, 15.747], [-2.61, 3.324, 15.856], [-6.245, 3.316, 15.848], [-4.433, 1.402, 16.705], [-4.444, 5.23, 16.713], [-8.001, 1.509, 16.911], [-8.002, -2.392, 16.902], [-0.872, 5.164, 16.916], [-0.877, 1.482, 16.913], [-9.851, -0.446, 17.752], [-9.889, 3.326, 17.794], [-3.118, 3.32, 18.207], [-3.039, -0.446, 18.132], [-5.866, -0.444, 18.114], [-5.743, 3.316, 18.215], [-7.997, -0.441, 19.072], [-7.979, 3.323, 19.067], [-0.891, 3.317, 19.057], [-0.9, 7.084, 19.07], [-9.876, 1.439, 19.937], [-9.874, -2.325, 19.946], [-2.523, 5.198, 20.147], [-2.521, 1.442, 20.15], [-6.359, 5.204, 20.141], [-6.359, 1.434, 20.144], [-4.444, 3.32, 20.662], [-4.44, -0.445, 20.621], [-8.516, 3.317, 21.431], [-8.502, -0.443, 21.421], [-0.394, 3.321, 21.423], [-0.397, 7.084, 21.415], [-2.635, 3.316, 22.209], [-2.639, -0.449, 22.186], [-6.268, 3.326, 22.188], [-6.249, -0.441, 22.183], [-4.447, 5.195, 23.139], [-4.449, 1.444, 23.135]]}}, {"contact_face": "(10-10)", "contact_strains_percent": [3.5, -3.1], "area_angstrom2": 49.1, "formula": "Cd21Sc15Se26Si19", "electron_barrier_eV": -0.23, "hole_barrier_eV": 1.64, "interface_energy_J_per_m2": -0.64, "rough_electron_barrier_at_the_opposite_face_eV": -0.53, "k_mesh": [4, 4, 1], "largest_force_eV_per_angstrom": 0.034, "relaxation_settled": true, "thickest_mixed_layer_angstrom": 0.0, "contact_atoms": 34, "contact_atoms_over_3.6_angstrom_from_the_semiconductors": 21, "structure_from_the_learned_potential": {"lattice_angstrom": [[0.0, 7.528, 0.0], [-6.519, -3.764, 0.0], [-0.291, 3.25, 39.391]], "species": ["Sc", "Sc", "Si", "Si", "Si", "Si", "Sc", "Sc", "Se", "Se", "Se", "Se", "Cd", "Cd", "Cd", "Se", "Se", "Se", "Cd", "Cd", "Cd", "Se", "Se", "Se", "Cd", "Cd", "Cd", "Se", "Se", "Se", "Cd", "Cd", "Cd", "Se", "Se", "Se", "Cd", "Cd", "Cd", "Se", "Se", "Se", "Cd", "Cd", "Cd", "Se", "Se", "Se", "Cd", "Cd", "Cd", "Se", "Se", "Se", "Se", "Sc", "Sc", "Si", "Sc", "Si", "Si", "Si", "Si", "Sc", "Sc", "Sc", "Sc", "Si", "Si", "Si", "Si", "Sc", "Sc", "Si", "Si", "Si", "Si", "Si", "Si", "Sc", "Sc"], "cartesian_positions_angstrom": [[-2.492, 5.791, -16.536], [-5.719, 3.877, -16.57], [-5.117, -0.89, -16.435], [-1.873, 0.928, -16.433], [-6.359, 1.119, -16.241], [-2.985, 3.007, -16.227], [-4.086, 1.026, -14.656], [-0.632, 2.563, -14.553], [-5.5, -3.186, -13.977], [-2.693, -1.431, -13.526], [-6.146, 0.641, -12.851], [-2.474, 1.841, -12.674], [-0.561, 7.133, -12.224], [-2.31, 4.216, -11.754], [-4.098, -0.274, -11.593], [0.021, 7.533, -9.601], [-2.171, 3.848, -9.197], [-4.291, -0.031, -9.071], [-6.55, -1.332, -8.414], [-1.983, 6.358, -8.338], [-4.397, 2.574, -8.414], [-6.519, -1.255, -5.757], [-2.173, 6.273, -5.757], [-4.346, 2.509, -5.757], [-4.346, 0.0, -4.877], [0.0, 0.0, -4.877], [-2.173, 3.764, -4.877], [-4.346, 0.0, -2.212], [0.0, 0.0, -2.212], [-2.173, 3.764, -2.212], [-6.519, -1.255, -1.332], [-2.173, 6.273, -1.332], [-4.346, 2.509, -1.332], [-6.519, -1.255, 1.332], [-2.173, 6.273, 1.332], [-4.346, 2.509, 1.332], [-4.346, 0.0, 2.212], [0.0, 0.0, 2.212], [-2.173, 3.764, 2.212], [-4.346, 0.0, 4.877], [0.0, 0.0, 4.877], [-2.173, 3.764, 4.877], [-6.519, -1.255, 5.757], [-2.173, 6.273, 5.757], [-4.346, 2.509, 5.757], [-6.562, -1.285, 8.424], [-2.163, 6.3, 8.415], [-4.303, 2.489, 8.492], [-4.372, -0.041, 9.21], [0.022, 7.496, 9.285], [-2.156, 3.818, 9.297], [-4.746, -1.208, 11.757], [-1.863, 4.294, 11.918], [-6.446, 3.595, 11.951], [-3.244, 1.667, 12.907], [-0.599, 2.241, 13.01], [-4.184, 4.104, 13.486], [-4.703, 0.044, 13.679], [-0.994, 5.938, 13.81], [-0.052, 0.713, 15.295], [-3.348, -1.321, 15.304], [-2.142, 4.119, 15.497], [-5.396, 2.397, 15.516], [-2.782, 1.483, 15.679], [-6.058, -0.288, 15.904], [-4.384, 4.35, 17.284], [-1.146, 6.209, 17.256], [-3.83, -0.392, 17.448], [-0.592, 1.471, 17.46], [-5.033, 1.713, 17.818], [-1.79, 3.541, 17.814], [-5.93, -0.524, 19.26], [-2.688, 1.354, 19.242], [-3.009, 5.717, 19.232], [-6.285, 3.827, 19.223], [-5.012, 1.667, 20.684], [-1.784, 3.535, 20.669], [-3.811, -0.405, 21.052], [-0.595, 1.456, 21.03], [-1.114, 6.176, 21.182], [-4.4, 4.345, 21.179]]}, "structure_relaxed_in_r2scan": {"lattice_angstrom": [[0.0, 7.528, 0.0], [-6.519, -3.764, 0.0], [-0.257, 3.196, 39.393]], "species": ["Sc", "Sc", "Si", "Si", "Si", "Si", "Sc", "Sc", "Se", "Se", "Se", "Se", "Cd", "Cd", "Cd", "Se", "Se", "Se", "Cd", "Cd", "Cd", "Se", "Se", "Se", "Cd", "Cd", "Cd", "Se", "Se", "Se", "Cd", "Cd", "Cd", "Se", "Se", "Se", "Cd", "Cd", "Cd", "Se", "Se", "Se", "Cd", "Cd", "Cd", "Se", "Se", "Se", "Cd", "Cd", "Cd", "Se", "Se", "Se", "Se", "Sc", "Sc", "Si", "Sc", "Si", "Si", "Si", "Si", "Sc", "Sc", "Sc", "Sc", "Si", "Si", "Si", "Si", "Sc", "Sc", "Si", "Si", "Si", "Si", "Si", "Si", "Sc", "Sc"], "cartesian_positions_angstrom": [[-2.475, 5.8, -16.548], [-5.736, 3.896, -16.584], [-5.097, -0.876, -16.424], [-1.871, 0.938, -16.442], [-6.374, 1.138, -16.268], [-2.994, 3.03, -16.243], [-4.132, 1.068, -14.659], [-0.619, 2.559, -14.568], [-5.473, -3.193, -13.968], [-2.67, -1.412, -13.566], [-6.148, 0.582, -12.789], [-2.463, 1.818, -12.677], [-0.521, 7.061, -12.267], [-2.378, 4.207, -11.815], [-4.037, -0.245, -11.592], [0.01, 7.515, -9.586], [-2.182, 3.835, -9.221], [-4.289, -0.041, -9.05], [-6.558, -1.34, -8.453], [-1.997, 6.327, -8.355], [-4.403, 2.571, -8.437], [-6.519, -1.255, -5.757], [-2.173, 6.273, -5.757], [-4.346, 2.509, -5.757], [-4.346, 0.0, -4.877], [0.0, 0.0, -4.877], [-2.173, 3.764, -4.877], [-4.346, 0.0, -2.212], [0.0, 0.0, -2.212], [-2.173, 3.764, -2.212], [-6.519, -1.255, -1.332], [-2.173, 6.273, -1.332], [-4.346, 2.509, -1.332], [-6.519, -1.255, 1.332], [-2.173, 6.273, 1.332], [-4.346, 2.509, 1.332], [-4.346, 0.0, 2.212], [0.0, 0.0, 2.212], [-2.173, 3.764, 2.212], [-4.346, 0.0, 4.877], [0.0, 0.0, 4.877], [-2.173, 3.764, 4.877], [-6.519, -1.255, 5.757], [-2.173, 6.273, 5.757], [-4.346, 2.509, 5.757], [-6.556, -1.286, 8.395], [-2.186, 6.311, 8.393], [-4.328, 2.471, 8.466], [-4.382, -0.044, 9.316], [0.007, 7.499, 9.314], [-2.167, 3.805, 9.261], [-4.774, -1.084, 11.803], [-1.887, 4.34, 11.85], [-6.473, 3.657, 11.952], [-3.286, 1.735, 12.889], [-0.651, 2.286, 12.999], [-4.166, 4.199, 13.452], [-4.877, 0.288, 13.706], [-0.996, 5.897, 13.791], [-0.071, 0.688, 15.292], [-3.349, -1.291, 15.245], [-2.111, 4.134, 15.521], [-5.366, 2.379, 15.489], [-2.773, 1.479, 15.686], [-6.011, -0.335, 15.923], [-4.377, 4.356, 17.25], [-1.113, 6.178, 17.245], [-3.777, -0.424, 17.448], [-0.572, 1.44, 17.468], [-5.0, 1.676, 17.798], [-1.773, 3.504, 17.819], [-5.896, -0.547, 19.264], [-2.656, 1.307, 19.252], [-3.001, 5.71, 19.23], [-6.271, 3.804, 19.223], [-4.994, 1.648, 20.685], [-1.773, 3.503, 20.655], [-3.777, -0.433, 21.044], [-0.554, 1.437, 21.014], [-1.1, 6.165, 21.182], [-4.379, 4.331, 21.184]]}}], "notes_on_the_results": {"notes": ["in cells 1 and 2 the two interfaces together are rich in the semiconductor's anions, as the search could choose among a face's endings and add atoms; a real contact with fewer to draw on could have another barrier", "at electron barriers under 0.16 eV the Fermi level is inside r²SCAN's own conduction band, whose electrons may hold the barrier up", "in 1 of its 2 cells the two crystals have mixed, so the interface isn't abrupt: the barrier there is that of the mixed layer found, and not of the contact's own crystal and face, and the interface energy includes the heat of that reaction, as far as this thin cell and short search let it go", "the search could add or remove atoms at the chemical potentials given, as if from a reservoir, and the interface energy includes what that gained; had the two crystals been their only source, with pure elements left over, the same cells would give 0.47 J/m², or less if those elements reacted in turn", "the calculated gap is 0.2 to 0.4 eV narrower than the measured one"]}, "run_times": ["structure search with the learned potential PET-MAD, 2 runs (81 to 149 atoms): 393 to 876 s each on 16 vCPUs (AMD EPYC, Intel Xeon).", "r²SCAN relaxation in our DFT code, 2 runs (81 to 149 atoms): 346 to 383 s each on 16 vCPUs (AMD EPYC, Intel Xeon).", "r²SCAN single point in our DFT code (149 atoms): 733 s on 60 vCPUs (Intel Xeon).", "r²SCAN single point in our DFT code (81 atoms): 257 s on 16 vCPUs (Intel Xeon)."]}